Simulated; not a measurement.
{"formula": "MgMn4Si8O22", "space_group": "P1", "property": "refractive index and optical absorption", "method": {"name": "r²SCAN+U by independent particles, moved to HSE06's gap, without excitons, local fields, phonons or spin–orbit coupling", "program": "dft", "known_error": "We have no test on magnets, and in our tests on 54 other crystals with direct gaps over 1.2 eV, it missed the refractive index measured below the gap by 3% on average."}, "notes": ["The onsets share the error of HSE06's gap. In our tests on 44 magnetic insulators of 3d metals, HSE06 missed the measured gap, mostly an edge of absorption, by 0.7 eV on average, and was usually too wide.", "The remaining notes are on the crystal's structure and ground state.", "In our tests on oxides, the gap in r²SCAN with a U missed measured ones by 0.5 eV on average, and was about as often too wide as too narrow.", "r²SCAN+U can choose the wrong magnetic order, or give one to a crystal that really has none."], "caution": "Some of these results are doubtful; see the notes after them.", "structure": {"cell": {"a": 7.081, "b": 7.594, "c": 8.627, "alpha": 96.96, "beta": 102.37, "gamma": 108.92}, "sites": [["Mg", "1a", -0.0007, -0.0003, 0], ["Mn", "1a", 0.0402, 0.3747, 0.523], ["Mn", "1a", 0.2972, 0.0973, 0.7667], ["Mn", "1a", 0.5021, 0.3798, 0.5414], ["Mn", "1a", 0.7827, 0.1341, 0.7434], ["Si", "1a", 0.1038, 0.9699, 0.3775], ["Si", "1a", 0.1982, 0.5445, 0.9033], ["Si", "1a", 0.3709, 0.7774, 0.5338], ["Si", "1a", 0.3986, 0.1521, 0.185], ["Si", "1a", 0.6283, 0.5272, 0.9321], ["Si", "1a", 0.6768, 0.9836, 0.3558], ["Si", "1a", 0.915, 0.7227, 0.7449], ["Si", "1a", 0.9242, 0.3743, 0.1174], ["O", "1a", 0.0807, 0.359, 0.7543], ["O", "1a", 0.1111, 0.5227, 0.0608], ["O", "1a", 0.1439, 0.7165, 0.8274], ["O", "1a", 0.1486, 0.7947, 0.4467], ["O", "1a", 0.1802, 0.9956, 0.2133], ["O", "1a", 0.2291, 0.1659, 0.515], ["O", "1a", 0.2983, 0.1621, 0.0037], ["O", "1a", 0.3195, 0.5629, 0.567], ["O", "1a", 0.4459, 0.5979, 0.9613], ["O", "1a", 0.4742, 0.3386, 0.3229], ["O", "1a", 0.4791, 0.9482, 0.6915], ["O", "1a", 0.5186, 0.8122, 0.4109], ["O", "1a", 0.5507, 0.3592, 0.7699], ["O", "1a", 0.5571, 0.0373, 0.1977], ["O", "1a", 0.7346, 0.4577, 0.0852], ["O", "1a", 0.7792, 0.1692, 0.5051], ["O", "1a", 0.7821, 0.5558, 0.5918], ["O", "1a", 0.8049, 0.7137, 0.8998], ["O", "1a", 0.8544, 0.1726, 0.9926], ["O", "1a", 0.8575, 0.9163, 0.3138], ["O", "1a", 0.9645, 0.9446, 0.7394], ["O", "1a", 0.9893, 0.3545, 0.3008]], "relaxed_in": "r²SCAN+U (U = 1.7 eV on Mn)", "starting_structure": "a calculated one from the Materials Project"}, "values": {"refractive_index_at_long_wavelengths": 1.72, "electronic_permittivity": 2.96, "refractive_index_at_589_nm": 1.96, "refractive_index_at_589_nm_by_polarisation": {"at 30° from b": 1.64, "at 57° from a": 1.83, "at 16° from c": 2.33}, "birefringence_at_long_wavelengths": 0.18, "birefringence_at_589_nm": 0.691, "abbe_number": null, "onset_of_direct_absorption_at_1_per_μm_eV": 2.17, "onset_above_band_gap_eV": 0.0, "onset_of_direct_absorption_at_10_per_μm_eV": 2.22, "direct_absorption_at_589_nm_per_μm": 0, "efficiency_of_an_ideal_solar_cell_0.5_μm_thick_by_direct_absorption_percent": 12.4}, "ground_state": {"method": "r²SCAN+U", "program": "dft", "energy_above_hull_meV_per_atom": 73, "magnetic_order": "ferrimagnetic"}, "notes_on_the_results": {"notes": ["Every transition is moved up by 1.23 eV, which makes the least direct gap 2.17 eV, as in HSE06. That is also its band gap.", "The transition across r²SCAN+U's least direct gap, at Γ, is weak: its Kane energy 2|p|²/m is 0.15 eV, as a mean over polarisations. No transition at that point up to 3.0 eV higher has a mean Kane energy of 1 eV. But absorption is strong just above that gap, so the transition across the least direct gap doesn't describe the edge.", "Some polarisation reaches 1 per μm at 2.17 eV, but from 3.49 to 3.78 eV none does, and only at 4.96 eV do they all. The first polarisation lies at 17° from c and the last at 27° from b, 88° apart. In between, the strongest absorption falls back to 0.00 per μm, at 3.10 eV.", "Up to 9 eV, the mean ε₂, smoothed by 0.1 eV, has peaks of 1.3 at 2.3 eV, 0.51 at 2.9 eV, 0.34 at 4.1 eV and 1.1 at 6.7 eV.", "The mean index doesn't rise from 656 nm to 486, where it is 1.82 and 1.54, so it has no Abbe number.", "Sunlight (AM1.5G) offers 11.1 mA/cm² above the band gap of 2.17 eV, of which a film 500 nm thick on a mirror, with no reflection at its front, absorbs 7.2. With only the radiative loss of a perfect absorber with that gap, a film's efficiency would be 12.4%. That is as uncertain as the absorption near the edge.", "The shift exceeds the gap that it corrects, so the strength of the absorption near the edge is uncertain. Where that absorption is strong, the index is uncertain too, even at long wavelengths. In a magnet one shift for all transitions is crude, and those within an ion's own shell, which colour many such crystals, are missing.", "A weaker band lies below the main absorption, and the onset at 1 per μm may be either's."]}, "run_times": {"this_property": ["HSE06 single point with band energies (35 atoms, 18 k-points, bands at 7 k-points, spin-polarised): 92 s on 16 vCPUs (AMD EPYC).", "r²SCAN+U single point with independent-particle optics (35 atoms, 96 k-points, 24-point k-mesh for the optics, 232 bands, k·p interpolation between the k-points, spin-polarised): 3.8 min on 16 vCPUs (Intel Xeon).", "r²SCAN+U single point with independent-particle optics (35 atoms, 96 k-points, 1 k-point for the optics, 64 empty bands, spin-polarised): 4.0 min on 16 vCPUs (Intel Xeon).", "Together these used 2.5 vCPU-hours."]}}